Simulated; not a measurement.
{"formula": "HgP2", "space_group": "Pna2_1", "property": "point defect", "of": {"defect": "As on P's site", "site": ["P", "4a", 0.0082, 0.7289, 0.1547]}, "method": {"name": "r²SCAN supercell at one k-point, searched from several starting structures in PBEsol, corrected for its size, and set against HSE06's band edges", "program": "VASP 6.6.1, with our DFT code for the band edges and the permittivity, and pydefect 0.10.1 for the correction", "known_error": "This sort of defect wasn't checked systematically, but donors' levels deeper than 0.1 eV were 0.4 eV from measured ones on average, and anion vacancies' 0.6 eV; formation energies were 0.5 eV off for Schottky and Frenkel pairs, nearly all in halides, and a like calculation of neutral oxygen vacancies was 0.8 eV off."}, "notes": ["An electron that might trap itself beside it wasn't sought. Only the nearest neighbours are listed, so longer bonds may be left out.", "The remaining notes are on the crystal's structure and ground state.", "The gap in r²SCAN is typically 20 to 30% too narrow, by our tests."], "caution": "Some of these results are doubtful; see the notes after them.", "structure": {"cell": {"a": 9.863, "b": 5.447, "c": 5.154}, "sites": [["Hg", "4a", 0.1582, 0.1092, 0], ["P", "4a", 0.0082, 0.7289, 0.1547], ["P", "4a", 0.1195, 0.437, 0.3492]], "relaxed_in": "r²SCAN", "starting_structure": "a calculated one from the Open Quantum Materials Database"}, "values": {"host_band_gap_eV": 1.92, "stable_charges": [0], "further_charges_may_be_stable": true, "transition_levels": [], "formation_energy_with_fermi_level_at_valence_band_top_eV": {"+2": 0.35, "0": 0.18}, "formation_energy_with_fermi_level_in_mid_gap_eV": 0.18, "growth_for_these_energies": {"favours_the_defect": "most", "chemical_potentials_from_elements_at_0_K_eV": {"As": 0.0, "P": -0.01}, "in_equilibrium_with": ["elemental As", "elemental Hg"]}}, "ground_state": {"method": "r²SCAN", "program": "our DFT code", "energy_above_hull_meV_per_atom": 0, "magnetic_order": "none"}, "notes_on_the_results": {"notes": ["Charges from +2 to −2 were calculated, in a supercell of 48 atoms whose images lie 10.9 Å apart. There, at one mean-value k-point, away from Γ, VASP relaxed 18 defect structures with PBEsol, and then, with r²SCAN, the best at each charge that the defect held. A relaxation stops, often at its first step in the second functional, once it is predicted to gain under 4 meV more in the first or 8 meV in the second, and that gain is counted. One that runs out of steps may have up to 50 meV left. The size correction (after Kumagai and Oba) uses a static permittivity of 14.2 to 16.3 by axis. Of two sites it is on the one that is lowest at a charge of 0, by 0.02 eV in PBEsol. Its other charges were started only there, and on another site its levels may differ.", "Aligned by the mean electrostatic potential, HSE06's valence-band top lies 0.25 eV below r²SCAN's, and its conduction-band bottom 0.20 eV above r²SCAN's, whose gap is 1.46 eV with the supercell's settings. These values leave out spin–orbit coupling, which widens the ground state's gap by 0.02 eV. Unless it is said below, a deep level stays put while those edges move, so its depth changes by that edge's shift.", "No positive state was found to be stable in the gap (though the crossing (+2/0) lies only 0.09 eV inside the valence band).", "At a charge of 0, it has 2 P at 2.28 to 2.31 Å and 2 Hg at 2.66 to 2.74 Å, where P had 2 P at 2.18 to 2.21 Å and 2 Hg at 2.58 to 2.67 Å. At a charge of −2, it has 2 P at 2.31 Å and 1 Hg at 2.65 Å, where P had 2 P at 2.18 to 2.21 Å and 1 Hg at 2.58 Å, and lies 0.3 Å off the site, and one Hg atom has moved 1.1 Å away from the defect's site.", "At a charge of +2 it or the atoms near it can rearrange, but the best such structure that was found misses being stable by 0.17 eV where it comes nearest: it has 3 P at 2.30 to 2.42 Å, where P had 2 P at 2.18 to 2.21 Å and 1 Hg at 2.58 Å (of which 1 Hg is now 3.08 Å away), and lies 0.3 Å off the site, and one P atom has moved 1.1 Å towards the defect's site.", "The energy at a charge of −2 turns on whether one of its orbitals shifts with a band edge from r²SCAN to HSE06, so neither that nor its levels are settled. Whether a charge more negative than 0 is stable isn't known, since that turns on an energy that this method can't give.", "These numbers aren't settled, and are only for information. With the Fermi level at the valence-band top, the formation energy came out at 3.78 eV at a charge of −2. Counted from the valence-band top, the runs put the level (0/−2) at 1.80 eV."]}, "run_times": {"this_property": ["Our DFT code, r²SCAN single point (12 atoms, 36 k-points): 10 s on 4 vCPUs (AMD EPYC).", "Our DFT code, HSE06 single point with band energies (12 atoms, 64 k-points, bands at 4 k-points): 1.9 min on 16 vCPUs (AMD EPYC).", "Our DFT code, r²SCAN single point with band energies (12 atoms, 64 k-points, bands at 4 k-points): 13 s on 4 vCPUs (AMD EPYC).", "Our DFT code, r²SCAN DFPT Γ-point phonons, permittivity and Born charges with their ground state (12 atoms, 72 k-points, 196-point k-mesh for the density and further k-points of its own for the field's response): 87 s on 16 vCPUs (AMD EPYC).", "pydefect, finite-size charge corrections, 16 runs: 2 to 4 s each on 4 vCPUs (AMD EPYC), summing to 45 s.", "Its runs, timed or not, include those on the perfect crystal, and any on an element, but not those behind its hull of competing phases."]}}